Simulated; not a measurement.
{"formula": "Cu4Zr7S16", "space_group": "R3m", "property": "point defect", "of": {"defect": "Cu vacancy", "site": ["Cu", "3a", 0, 0, 0.119]}, "method": {"name": "HSE06 supercell at one k-point, with the atoms held where r²SCAN left them after a search in PBEsol, and corrected for its size", "program": "VASP 6.6.1, with our DFT code for the band gap and the permittivities, and pydefect 0.10.1 for the correction"}, "notes": ["A shallow level's depth isn't the hybrid's own, since the model takes its mass and permittivity from the study in r²SCAN.", "The remaining notes are on the crystal's structure and ground state.", "r²SCAN puts Cu's and Ag's filled d levels too high, so such a compound's gap is typically 0.6 to 1.1 eV too narrow, and can close."], "caution": "Some of these results are doubtful; see the notes after them.", "values": {"host_band_gap_eV": 1.09, "stable_charges": [0, -1], "further_charges_may_be_stable": true, "transition_levels": [{"charges": "0/-1", "above_valence_band_eV": 0.02, "below_conduction_band_eV": 1.07, "kind": "shallow acceptor"}]}, "structure": {"cell": {"a": 7.424, "c": 35.788}, "sites": [["Cu", "3a", 0, 0, 0], ["Cu", "3a", 0, 0, 0.119], ["Cu", "3a", 0, 0, 0.2866], ["Cu", "3a", 0, 0, 0.6202], ["Zr", "3a", 0, 0, 0.8099], ["Zr", "9b", 0.1616, 0.8384, 0.3891], ["Zr", "9b", 0.1676, 0.8324, 0.8931], ["S", "3a", 0, 0, 0.1845], ["S", "3a", 0, 0, 0.4304], ["S", "3a", 0, 0, 0.6838], ["S", "3a", 0, 0, 0.9341], ["S", "9b", 0.1612, 0.8388, 0.7658], ["S", "9b", 0.1678, 0.8322, 0.2642], ["S", "9b", 0.1694, 0.8306, 0.0176], ["S", "9b", 0.1743, 0.8257, 0.5178]], "relaxed_in": "r²SCAN", "starting_structure": "a guess, made by putting other elements into another crystal's structure, and relaxing or resizing it with learned potentials"}, "ground_state": {"method": "r²SCAN", "program": "our DFT code", "energy_above_hull_meV_per_atom": 0, "magnetic_order": "none"}, "notes_on_the_results": {"notes": ["Charges from +1 to −1 were calculated, in a supercell of 81 atoms whose images lie 12.7 Å apart. There, at one mean-value k-point, away from Γ, VASP relaxed ten defect structures with PBEsol, and then, with r²SCAN, the best at each charge that the defect held. A relaxation stops, often at its first step in the second functional, once it is predicted to gain under 4 meV more in the first or 8 meV in the second, and that gain is counted. One that runs out of steps may have up to 50 meV left. The size correction (after Kumagai and Oba) uses a static permittivity of 18 to 30 by axis, from our DFT code's perturbation theory with r²SCAN. That functional gives this crystal a direct gap of only 0.46 eV, so the permittivity is a rough one, from a coarse k-mesh that avoids the points of high symmetry. Of three sites it is on the one that is lowest at a charge of −1, by 0.01 and 0.16 eV in PBEsol. Its other charges were started only there, and on another site its levels may differ. Of the four sites that Cu has, only three were calculated.", "VASP then ran HSE06 on two of the defect's structures and on the perfect cell, with the atoms held. Those are the states that were stable in r²SCAN or might become so, and the hybrid hasn't tested any other charge. The valence-band top is the perfect cell's highest level, moved by r²SCAN's step from its k-point to the true top, and the gap of 1.1 eV is HSE06's by our DFT code.", "As the Fermi level rises through the gap, the defect's charge goes from 0 to −1. (0/−1) is shallow: no deeper state of its hole was found, and a hydrogen-like model with a calculated band mass of 0.93 free-electron masses binds it by roughly 0.019 eV. No positive state was found to be stable in the gap.", "Counting from the valence-band top, the study from r²SCAN's energies, in the same gap, has (0/−1) shallow, about 0.019 eV from the valence-band top by a hydrogen-like model.", "At a charge of −1, its 4 nearest S (at first 2.33 Å away) move about 0.05 Å outwards.", "In HSE06 some of the charge is in a band at a charge of 0, so that state is left out.", "These further numbers aren't settled. A state at a charge of 0 isn't counted, since some of the charge is in a band. If it is counted, then by HSE06's own states, at 0 and −1, (0/−1) lies 0.09 eV above the valence-band top. The energy of so spread a hole depends on the cell. At its one k-point, the perfect crystal's highest filled level lies 0.06 eV below the valence-band top, and the hole gains up to 0.08 eV by exchange with itself.", "The study in r²SCAN has these doubts, which the hybrid hasn't tested. With the Fermi level at the valence-band top, Zr on Cu's site and a distant vacancy of Zr together cost 1.4 eV less, so there this vacancy may turn into such a pair."], "on_the_method": {"known_error": "This sort of defect wasn't checked systematically, but donors' levels deeper than 0.1 eV were 0.3 eV from measured ones on average, and anion vacancies' 0.5 eV."}}, "run_times": {"this_property": ["Our DFT code, r²SCAN single point (27 atoms, 25 k-points): 12 s on 4 vCPUs (AMD EPYC).", "Our DFT code, HSE06 single point (27 atoms, 32 k-points): 97 s on 32 vCPUs (Intel Xeon).", "Our DFT code, r²SCAN single point with band energies (27 atoms, 32 k-points, bands at 4 k-points): 12 s on 4 vCPUs (AMD EPYC).", "Our DFT code, r²SCAN DFPT permittivity and Born charges with their ground state (27 atoms, 25 k-points): 15 min on 16 vCPUs (AMD EPYC).", "Our DFT code, r²SCAN DFPT Γ-point phonons with their ground state (27 atoms, 25 k-points): 4.1 h on 16 vCPUs (Intel Xeon).", "pydefect, finite-size charge corrections, 10 runs: 2 to 3 s each on 4 vCPUs (AMD EPYC), summing to 24 s.", "Its runs, timed or not, include those on the perfect crystal, and the semilocal search for the defect's structures."]}}